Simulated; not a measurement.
{"formula": "KHF2", "space_group": "I4/mcm", "property": "Bader charges", "method": {"name": "r²SCAN, with Bader's analysis of the density", "program": "our DFT code", "known_error": "In our tests on over 100 crystals, our DFT code's and VASP's mean charges of an element differed by 0.01 e in the median, and by about 0.3 e at most, in perchlorates, where our DFT code's match a calculation with all the electrons."}, "notes": ["A Bader charge is not an oxidation state: in a salt it's usually smaller, and in an alloy it also counts how the atoms share the space.", "Our own script averages the atoms' charges, and gives any maximum of the density on a bond between two like atoms of a non-metal or metalloid to those atoms.", "The remaining notes are on the crystal's structure and ground state.", "The gap of a halide in r²SCAN is typically 25 to 35% too narrow, by our tests."], "values": {"mean_charges_e": {"K": 0.9, "H": 0.73, "F": -0.81}, "mean_basin_volumes_Å3": {"K": 18.6, "H": 0.9, "F": 16.8}}, "structure": {"cell": {"a": 5.615, "c": 6.731}, "sites": [["K", "4a", 0, 0, 0.25], ["H", "4d", 0, 0.5, 0], ["F", "8h", 0.1434, 0.6434, 0]], "relaxed_in": "r²SCAN", "starting_structure": "a measured one from the Crystallography Open Database"}, "ground_state": {"method": "r²SCAN", "program": "our DFT code", "energy_above_hull_meV_per_atom": 0, "magnetic_order": "none"}, "run_times": {"this_property": ["Our DFT code, r²SCAN single point with Bader charges (8 atoms, 7×7×7 k-mesh): 4 s on 4 vCPUs (AMD EPYC)."]}}